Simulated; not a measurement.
{"film": "amorphous In–Ga–Zn oxide (In:Ga:Zn = 3:1:2)", "defect": "an oxygen vacancy", "method": "Plane-wave PAW DFT in VASP 6.6.1, with the potentials In_d, Ga_d_GW, Zn, O and H, at 450 eV, in a periodic amorphous cell of about 72 metal atoms, made self-consistent at the one k-point (¼, ¼, ¼). Each run begins with a rough one in PBEsol, which in a charged cell gives a BRMIX warning, as it starts from neutral atoms. Every run is a single point at a structure that r²SCAN relaxed in our DFT code, in a cell that a learned potential had quenched. A defect's structure is a minimum from a search about one site. It needn't be the lowest there, nor its charge the stable one. The cell has one defect for about 100 O, and a uniform background cancels any charge. Its O are matched to the perfect film's by the least movement, which also names any vacant site, and a distance from the defect is from the nearest of that site and its H. r²SCAN and LAK are meta-GGAs, and HSE06 is a screened hybrid. A shift is a core electron's binding energy, as XPS sees it, less its element's mean in the perfect cell. An initial-state shift has no hole, and is that of the depth of r²SCAN's 1s level, for the metals too. A shift with the hole comes from the cost in total energy of taking an electron from one atom's O 1s, In 3d, Ga 2p or Zn 2p shell and out of the cell, while the valence electrons relax, without spin, and the atoms and the other core electrons are held. That cost less the 1s level's depth is set against its mean over eight O, or two atoms of that metal, drawn at random from the perfect cell, and the difference is added to the initial-state shift. A defect's cell is aligned with the perfect one on the levels of the half of the atoms that lie furthest from the defect. The atoms described are any hydroxyl's O, the nearest metal to any H on metal and, where electrons are trapped, the nearby metal or pair of metals whose spheres gain most s electrons in r²SCAN. Beside an H, those must also match the metals that hold the electrons in our DFT code. If that leaves no O or no metal, the most changed one is added, which is that within 4 Å whose 1s level the defect moves most, up or down. In, Ga and Zn count as bonded to O within 2.65, 2.35 and 2.5 Å, and to H within 2.45, 2.2 and 2.25, and H to O within 1.3.", "film's_making": "The film is modelled by 7 cubic, periodic and stoichiometric cells of 168 atoms, with no surface and no hydrogen of their own. A learned potential cooled each from a melt, at 10 K/ps from 1,900 to 700 K, at no pressure. 1 more of this film's cells was dropped for beginning to crystallise. r²SCAN relaxed the cells to zero pressure, though a cube keeps a shear stress of about 1 GPa, and aged them: it put a vacancy (neutral, and +2) or a proton at each O, or a hydride beside each metal atom, relaxed, undid that and relaxed again, and kept any form that was over 0.04 eV lower with no O–O or metal–metal bond. A wider search can still find lower ones. A sputtered or ALD film isn't made so, and its structure may differ.", "known_errors": "An initial-state shift can have the wrong sign beside a defect: in our first 450 or so defects, r²SCAN's hole added 0.4 to 1.0 eV at a hydroxyl, and took 0.3 to 1.0 eV from a metal with trapped electrons, 0.2 ± 0.1 from a hydride's metal and 0.1 ± 0.2 from an O beside a vacancy. Beside a charged defect that was alone, with no free carriers, the shifts would be roughly 0.2 eV higher for each positive charge and lower for each negative one, which can be 100% of them, and that isn't added. The few drawn atoms leave the zero of the shifts with a hole unsure by about 0.04 eV, or 8% of a shift of 0.5 eV. In five defects' cells, a cutoff of 600 eV or four k-points moved r²SCAN's shifts by at most 0.01 eV, or 2% of their mean size. Between gases, such shifts were within about 5% of those of PySCF with all electrons, though each metal had only two or three gases. No larger cell was tried, and no second code has repeated a film.", "lab_check": "Against hydroxyls' measured O 1s shifts in eight crystalline hydroxides and oxyhydroxides, r²SCAN's were 14% (0.16 eV) off on average, mostly too small, which passes our bar of 25%. LAK's and HSE06's were 12% off. In amorphous InGaZnO₄, ZnGa₂O₄ and ZnAl₂O₄, seven separations of O 1s from a metal's line, less the same in that metal's own oxide, were 92% (0.23 eV) off in r²SCAN, which misses that bar, though the sources themselves scatter by 0.1 to 0.3 eV. The shifts of metal–metal bonds in GaSe and InSe had the right sign and were 33% too small, but are too few for a test. No shift at a vacancy or a hydride was checked.", "series": "XPS shifts: oxygen vacancies in amorphous In–Ga–Zn oxide (In:Ga:Zn = 3:1:2)", "cell": {"name": "cell 7, site 112", "atoms_with_no_defect": "In36 Ga12 Zn24 O96", "side_Å": 12.89, "film's_density_g/cm³": 6.19}, "charge": "0", "metals_about_the_vacant_site_in_the_perfect_film": "In3Ga", "atoms_within_4_Å_of_the_defect_or_described_below,_by_their_numbers_in_this_cell,_xyz_in_Å": "the vacant site: 0.00 0.00 0.00; In 3: 0.21 1.43 -0.19; Ga 37: -0.21 -1.37 1.20; In 22: -2.30 -0.05 -0.21; O 130: 0.38 -2.32 -0.43; In 19: 2.05 -1.06 -0.81; O 125: 1.77 0.94 -1.44; O 93: -0.25 0.07 2.67; O 88: -1.66 2.19 -0.92; O 104: 1.15 2.27 1.47; O 84: 2.52 -0.64 1.37; O 137: -1.84 -0.68 -2.20; Zn 54: -0.29 -1.78 -2.36; O 145: -2.06 -1.74 1.32; O 75: -2.58 1.31 1.49; O 90: 0.56 -2.52 2.43; O 136: 1.51 -1.36 -2.94; In 11: 1.71 0.88 3.06; Zn 49: -2.12 3.16 0.86", "about_this_form": ["In r²SCAN this form's highest filled level lies over the conduction edge or within 0.3 eV of it, so in a larger cell the band may take its electrons."], "atoms": [{"line": "O 1s of atom 130", "is": "the most changed O within 4 Å", "neighbours_(and_how_many_O_each_metal_has)": "Ga at 1.98 Å (4 O), Zn at 2.11 Å (4 O), In at 2.12 Å (5 O), Ga at 2.22 Å (5 O)", "from_the_defect_Å": 2.39, "in_the_perfect_film": "Ga at 1.99 Å (5 O), Ga at 2.02 Å (5 O), Zn at 2.12 Å (4 O), In at 2.25 Å (6 O)", "moved_from_there_Å": 0.23, "initial-state_shift_in_r²SCAN_eV": 0.35, "of_which_the_change_from_the_perfect_film_eV": 0.46, "shift_with_the_hole_eV": {"r²SCAN": 0.01, "LAK": -0.04, "HSE06": -0.02}}, {"line": "In 3d of atom 3", "is": "a metal with a share of the trapped electrons", "neighbours": "O at 2.06, 2.09 and 2.15 Å; nearest metal In at 2.92 Å", "from_the_defect_Å": 1.46, "in_the_perfect_film": "O at 2.05, 2.12, 2.13, 2.27 and 2.37 Å; nearest metal Zn at 3.16 Å", "moved_from_there_Å": 0.92, "s_electrons_gained_in_r²SCAN": 0.13, "initial-state_shift_in_r²SCAN_eV": 0.48, "of_which_the_change_from_the_perfect_film_eV": 0.15, "shift_with_the_hole_eV": {"r²SCAN": -0.2, "LAK": -0.23, "HSE06": -0.25}}, {"line": "In 3d of atom 22", "is": "a metal with a share of the trapped electrons", "neighbours": "O at 2.08, 2.14, 2.19, 2.29 and 2.43 Å; nearest metal Ga at 2.85 Å", "from_the_defect_Å": 2.31, "in_the_perfect_film": "O at 2.13, 2.13, 2.14, 2.15, 2.24 and 2.42 Å; nearest metal Ga at 2.91 Å", "moved_from_there_Å": 0.27, "s_electrons_gained_in_r²SCAN": 0.05, "initial-state_shift_in_r²SCAN_eV": 0.24, "of_which_the_change_from_the_perfect_film_eV": 0.46, "shift_with_the_hole_eV": {"r²SCAN": -0.26, "LAK": -0.28, "HSE06": -0.33}}], "other_atoms_within_4_Å": {"columns": "the atom (and its neighbours), its distance from the defect in Å, its initial-state shift in r²SCAN, and the change in that from the perfect film, in eV", "rows": ["Ga 37 (4 O, was 5 O) 1.84 0.30 0.34", "In 19 (5 O, was 6 O) 2.45 0.30 0.20", "O 125 (In3) 2.47 -0.12 0.24", "O 93 (In2GaZn) 2.68 -0.08 0.37", "O 88 (In3Zn) 2.89 0.06 -0.16", "O 104 (In4) 2.94 0.11 0.15", "O 84 (In3Zn) 2.94 0.03 0.04", "O 137 (InGaZn) 2.95 0.02 0.13", "Zn 54 (4 O) 2.97 0.28 0.13", "O 145 (In2Ga2) 3.00 0.17 0.07", "O 75 (In2Zn2) 3.25 -0.43 0.04", "O 90 (InGaZn2) 3.54 -0.26 -0.07", "O 136 (In3Zn) 3.58 0.20 -0.02", "In 11 (6 O) 3.62 0.16 0.09", "Zn 49 (5 O) 3.90 -0.11 0.03"]}, "initial-state_shifts_in_r²SCAN_of_the_cell's_95_O": {"mean_change_from_the_perfect_film_of_the_11_within_4_Å_eV": 0.11, "greatest_eV": {"here": 0.94, "at_the_same_sites_in_the_perfect_film": 0.93}, "number_over_+0.8_eV": {"here": 1, "at_the_same_sites_in_the_perfect_film": 1}}, "mean_seconds_for_one_hole_on_16_vCPUs,_with_the_last_two_starting_from_r²SCAN's_orbitals": {"the start in PBEsol": 212, "r²SCAN": 362, "LAK": 420, "HSE06": 2411}, "run_times": ["r²SCAN ground state, with core levels and field gradients, in VASP, 2 runs (167 to 168 atoms): 721 to 832 s each on 16 vCPUs (AMD EPYC).", "single points with a core hole in r²SCAN, then LAK, then HSE06, in VASP, 3 runs (167 atoms): 3,086 to 3,567 s each on 16 vCPUs (AMD EPYC).", "LAK ground state, with core levels and field gradients, in VASP (167 atoms): 499 s on 16 vCPUs (Intel Xeon).", "HSE06 ground state, with core levels and field gradients, in VASP (167 atoms): 4,104 s on 16 vCPUs (AMD EPYC)."]}